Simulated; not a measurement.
{"formula": "BaMg2V2O8", "space_group": "R-3", "property": "effective masses", "method": {"name": "r²SCAN without spin–orbit coupling or phonons, as the bare bands' conductivity masses, averaged over each edge's carriers at 300 K", "program": "The DFT code and BoltzTraP2 26.3.1"}, "notes": ["A carrier's mass is the harmonic mean over directions.", "The distance to the next band is the least at one k-point, among the states within 0.1 eV of the edge.", "Coordinates of k are in the reciprocal axes of the conventional cell.", "The remaining notes are on the crystal's structure and ground state.", "In our tests on thirteen oxides of pentavalent V, the gap in r²SCAN was from 13% narrower than the measured one to 30% wider, and more often wider."], "caution": "Some of these results are doubtful; see the notes after them.", "structure": {"cell": {"a": 5.075, "c": 22.386}, "sites": [["Ba", "3a", 0, 0, 0], ["Mg", "6c", 0, 0, 0.1715], ["V", "6c", 0, 0, 0.4242], ["O", "6c", 0, 0, 0.3501], ["O", "18f", -0.0002, 0.3483, 0.7806]], "relaxed_in": "r²SCAN", "starting_structure": "a calculated one from the Open Quantum Materials Database"}, "values": {"electron_mass_mₑ": 7.2, "electron_masses_by_direction_mₑ": {"in the ab plane": 5.8, "along c": 14}, "electron_density_of_states_mass_mₑ": 15, "effective_density_of_conduction_states_at_300_K_per_cm3": 1.5e+21, "conduction_bottom_at": "near k = (0.58, −0.25, 0.55)", "distance_to_the_next_conduction_band_eV": 0.01, "hole_mass_mₑ": 4.0, "hole_masses_by_direction_mₑ": {"in the ab plane": 4.8, "along c": 3.0}, "hole_density_of_states_mass_mₑ": 11, "effective_density_of_valence_states_at_300_K_per_cm3": 9.2e+20, "valence_top_at": "near k = (0.11, −0.06, 1.39)", "distance_to_the_next_valence_band_eV": 0.0}, "ground_state": {"method": "r²SCAN", "program": "dft", "energy_above_hull_meV_per_atom": 6, "magnetic_order": "none"}, "notes_on_the_results": {"notes": ["The remaining notes are on the crystal's structure and ground state.", "The crystal lies 6 meV per atom above another structure of this formula, a measured one (COD 2002354) in space group I4_1/acd."], "on_the_method": {"known_error": "We have no test on bands as narrow as its electrons' and holes', whose masses depend strongly on the functional, and whose real carriers often hop as small polarons."}}, "run_times": {"this_property": ["r²SCAN single point with band energies, 2 runs (13 atoms, 64 k-points): 4 s (bands at 2 k-points) and 13 s (bands at 56 k-points) on 4 vCPUs (AMD EPYC).", "r²SCAN single point with band energies, 4 runs (13 atoms, 64 k-points): from 10 s (bands at 117 k-points) to 17 s (bands at 320 k-points) on 16 vCPUs (AMD EPYC), summing to 58 s.", "BoltzTraP2, band interpolation and Boltzmann transport (13 atoms, 8 bands, 425 irreducible k-points): 9 s on 4 vCPUs (Intel Xeon).", "Together these used 17 vCPU-minutes."]}}